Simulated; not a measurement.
{"formula": "K2ThGeTe4", "space_group": "P2/m", "property": "electric field gradients and quadrupole couplings", "method": {"name": "r²SCAN+rVV10", "program": "dft", "known_error": "In our tests on 74 crystals, 83 quadrupole couplings of various elements lay typically 10% from the measured ones, and within 25% four times in five, though small ones can be far off."}, "notes": ["The gradients are for atoms at rest. Vzz is the tensor's principal value of largest size. A coupling is the size of eQVzz/h, for the isotope's tabulated quadrupole moment Q (Stone, IAEA, INDC(NDS)-0833, 2021). A site's number counts its element's sites in the structure's order.", "Spin–orbit coupling is left out, which can move the gradients at and beside Th and Te. In our tests it moved some heavy elements' by next to nothing, and Bi's in Bi₂Se₃ by over half.", "We haven't compared a gradient at Th with measurement, so the known error doesn't cover it.", "The remaining notes are on the crystal's structure and ground state.", "The gap in r²SCAN+rVV10 is typically 20 to 30% too narrow, by our tests."], "structure": {"cell": {"a": 7.804, "b": 4.526, "c": 8.426, "beta": 107.7}, "sites": [["K", "1a", 0, 0, 0], ["K", "1e", 0.5, 0.5, 0], ["Th", "1f", 0, 0.5, 0.5], ["Ge", "1g", 0.5, 0, 0.5], ["Te", "2m", 0.2457, 0, 0.7119], ["Te", "2n", 0.2695, 0.5, 0.2953]], "relaxed_in": "r²SCAN+rVV10", "starting_structure": "a calculated one from the Alexandria database"}, "values": {"sites": {"K1": {"Vzz_1e21_V_per_m2": -0.96, "asymmetry": 0.22, "Vzz_axis": "at 56° to its shortest bond (to Te)", "isotope": "39K", "quadrupole_coupling_size_MHz": 1.41, "highest_NQR_line_MHz": 0.708}, "K2": {"Vzz_1e21_V_per_m2": -1.02, "asymmetry": 0.12, "Vzz_axis": "at 55° to its shortest bond (to Te)", "isotope": "39K", "quadrupole_coupling_size_MHz": 1.48, "highest_NQR_line_MHz": 0.743}, "Th": {"Vzz_1e21_V_per_m2": -13.5, "asymmetry": 0.51, "isotope": "229Th", "quadrupole_coupling_size_MHz": 1012, "highest_NQR_line_MHz": 290}, "Ge": {"Vzz_1e21_V_per_m2": 2.78, "asymmetry": 0.18, "isotope": "73Ge", "quadrupole_coupling_size_MHz": 13.2, "highest_NQR_line_MHz": 2.19}, "Te1": {"Vzz_1e21_V_per_m2": 12.3, "asymmetry": 0.01}, "Te2": {"Vzz_1e21_V_per_m2": -18.3, "asymmetry": 0.21}}}, "ground_state": {"method": "r²SCAN+rVV10", "program": "dft", "energy_above_hull_meV_per_atom": 55, "magnetic_order": "none"}, "run_times": {"this_property": ["r²SCAN+rVV10 single point with electric field gradients (8 atoms, 140 k-points): 28 s on 4 vCPUs (Intel Xeon)."]}}